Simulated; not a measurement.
{"material": "amorphous Al₀.₆Si₀.₄O₀.₃₈N₀.₈₈ on 4H-SiC", "family": "amorphous insulators on GaN and silicon carbide", "design": {"channel": "4H-SiC", "host": "Al", "guest": "Si", "share": 0.4, "nitrogen": 0.7}, "what": "band alignment of amorphous Al₀.₆Si₀.₄O₀.₃₈N₀.₈₈ on 4H-SiC(0001)", "method": "The line-up is the mean of 10 stacks in r²SCAN, and the insulator's edges are the median of 6 vibrating cells in dielectric-dependent PBE0. All were quenched with the learned potential PET-MAD. The channel's edges are HSE06's, with spin–orbit coupling. The code is our DFT code, but for the channel's lattice and spin–orbit shift and the permittivity, which are VASP's. The interfaces are abrupt, with no interlayer. A stack has a gap if r²SCAN gives it over 0.3 eV at its one k-point. The others are averaged in, and the barriers are unsound if they are the majority. The optical permittivity is from r²SCAN in VASP.", "check_against_measurements": {"summary": "Barriers for holes were compared with 18 photoemission values from three groups, mostly of simple oxides on GaN. A change of insulator within one group's values was 0.63 eV off, against 1.03 eV for predicting no change, but among the metal oxides alone it was hardly better than predicting no change. Barriers for electrons failed the same check (1.6 eV off, no better than no change), and oxynitrides, the interface's own dipole and the other properties are unchecked.", "properties": {"barrier for holes": {"bar": "missed, with an error in a change of 0.63 eV, where 0.5 was allowed and predicting no change gives 1.03", "least_change_taken_as_resolved": "0.65 eV"}}, "failed": {"barrier for electrons": "an error in a change of 1.63 eV, against a bar of 0.50 and 1.60 for predicting no change"}}, "known_limit": "Against 12 measured cases on GaN and SiC, ten of this method's conduction edges were within about 0.8 eV, as often high as low. MgO's was about 3 eV too low, and that of an oxide of Al and Ti 1.5 eV too high. So a change in the barrier for electrons between insulators was no better than predicting none.", "caveats": ["By our own rule, a cell is partly crystallised if its cations' strongest Bragg peak is over half a perfect crystal's. Glassy ones have 0.15 to 0.4 of it, and some lie between.", "The hybrid's gaps of these glasses can miss those of real films by about 2 eV either way. Silica's is 9.9 eV against a measured 8.9 (Afanas'ev and Stesmans, 2000), and MgO's barriers on GaN are 2.3 eV for holes and 0.1 for electrons, against a measured 1.2 and 2.8 (Supardan and colleagues, 2019)."], "percent_of_stacks_with_a_gap": 90.0, "channel_gap_ev": 3.137, "values": {"electron_barrier_ev": 1.013, "hole_barrier_ev": 0.818, "insulator_gap_ev": 4.968, "density_g_cm3": 2.814, "optical_permittivity": 3.529}, "standard_errors_of_sampling": {"electron_barrier_ev": 0.162, "hole_barrier_ev": 0.137, "insulator_gap_ev": 0.096, "density_g_cm3": 0.047, "optical_permittivity": 0.046}, "partly_crystallised_but_counted_with_the_rest": {"stacks": "0 of 10", "cells_of_the_glass": "0 of 6"}, "definitions": "The barrier for holes is the channel's valence edge less the insulator's, and that for electrons is the insulator's conduction edge less the channel's. By our own rule, the glass's valence edge passes over one filled level for every 20 anions, which in oxides usually puts it 0.2 to 0.7 eV under the highest, and with nitrogen can put it further. Its conduction edge passes over up to as many empty levels that are spread over fewer than ten atoms.", "run_times": ["r²SCAN and HSE06 on the channel's crystal in our DFT code (8 atoms): 8 s on 16 vCPUs (Intel Xeon).", "melt, quench and vibrations of the glass with PET-MAD, 6 runs (131 atoms): 1,250 to 4,583 s each on 4 vCPUs (AMD EPYC, Intel Xeon).", "r²SCAN relaxation of the glass in our DFT code, 6 runs (131 atoms): 103 to 404 s each on 16 vCPUs (AMD EPYC, Intel Xeon).", "levels of the glass in our DFT code, once with HSE06 and twice with dielectric-dependent PBE0, 6 runs (131 atoms): 139 to 274 s each on 16 vCPUs (AMD EPYC).", "melt and quench of the insulator on the channel with PET-MAD, 10 runs (301 atoms): 587 to 1,867 s each on 16 vCPUs (AMD EPYC, Intel Xeon).", "r²SCAN relaxation of the stack in our DFT code, 10 runs (397 atoms): 137 to 647 s each on 16 vCPUs (Intel Xeon)."]}